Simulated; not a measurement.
{"property": "how strain changes a hop's barrier", "host": "polar Hf0.5Zr0.5O2 with its cations ordered", "formula": "HfZrO4", "defect": "an interstitial H", "symbol": "H_i", "method": "Plane-wave PAW DFT, in a supercell of 144 sites with one k-point away from Γ, Gaussian smearing of 0.01 eV and no symmetry, at 0 K and without vibrations, dispersion or spin–orbit coupling. The starts are the lowest form and the highest saddle of the lowest path for long-range travel that a search with elastic bands had found in r²SCAN, without strain and with an older build. r²SCAN relaxed the atoms to 0.005 eV/Å without strain, and to 0.01 at each strain of the series. The saddle, to twice those forces, came from a minimum-mode search that tested its curvature and order once but not its ends, and was mostly followed by relaxations across that mode and our own Newton steps along it. HSE06 and PBEsol each moved the atoms again, without strain. Each method has its own lattice and elastic constants, and its cutoff's middle is 570 eV in r²SCAN, 510 eV in HSE06 and 510 eV in PBEsol. Each relaxed cell was searched for lower electronic states. A strained one starts from the unstrained structure and magnetic order, so another form may come lower under strain. Dipoles come from the stress less the perfect supercell's, averaged over the defect's own symmetry. Charged formation energies have Kumagai and Oba's correction, with r²SCAN's static permittivity and its slope in the strain. Their dipoles take the band edge's own slope, in place of the program's estimated offset. A barrier is a plain difference of energies.", "known_error": "This kind missed its check against measurements. The main methods missed five measured migration volumes, all small, by 93% of their mean size on average. Only one was in a host with a gap, germanium, where r²SCAN has the right sign but over twice the size. No saddle's anisotropy was checked. A migration volume can depend on the supercell's size, mostly in oxides and Ge. In r²SCAN a larger supercell changed 13 of 77 migration volumes by over 10% and 0.5 Å³, with a median of 19% among those. Ten of them were among the 32 in oxides, and two among the five in Ge.", "definitions": "Strain and stress are positive in tension. The conventional cell's a lies along x and its b in the plane of x and y, and tensors are listed as xx, yy, zz, yz, xz and xy. The elastic dipole is minus the formation energy's slope in the strain, with the atoms' chemical potentials fixed. The relaxation volume is that energy's slope in the pressure, where 1 Å³ is 6.24 meV/GPa. It's the crystal's change of volume at a fixed number of sites. An atom's listed neighbours are only its nearest, and may leave out bonds that are over about a tenth longer. A charged defect's values depend on where its electrons go, and have the Fermi level tied to the valence band's top unless they name the conduction band. Where a strain splits either edge, dipoles and slopes take its mean. The barrier is the saddle's energy over the lowest form's, which needn't lie beside it, and leaves out the defect's formation. The migration dipole is the saddle's less the mean over the lowest form's orientations, and a positive migration volume means that pressure raises the barrier. Under biaxial strain the crystal is a film on the named plane with a free face, and under uniaxial stress a bar along the named direction with free sides, both by linear elasticity.", "notes": ["Another form lay within 0.15 eV of the lowest, and could fall below it under strain.", "Another path's top lay within 0.15 eV of this saddle, and could come lower under strain.", "This charge needn't be the stable one at a given Fermi level.", "Without strain, one such path runs only along one line, or any equivalent one, and the search found none as low that spreads further."], "host_crystal": {"space_group": "Pc", "a_b_c_Å": {"r²SCAN": [5.265, 5.051, 5.078], "HSE06": [5.256, 5.046, 5.072], "PBEsol": [5.242, 5.034, 5.056]}, "β_in_r²SCAN_degrees": 90.2, "volume_per_atom_Å3": {"r²SCAN": 11.25, "HSE06": 11.21, "PBEsol": 11.12}, "bulk_modulus_GPa": {"r²SCAN": 214, "HSE06": 215, "PBEsol": 215}, "elastic_constants_in_r²SCAN_GPa": {"C11": 374, "C12": 143, "C13": 108, "C15": -1, "C22": 404, "C23": 130, "C25": 3, "C33": 395, "C35": 2, "C44": 92, "C46": -2, "C55": 89, "C66": 130}, "band_gap_eV": {"r²SCAN": 4.47, "HSE06": 5.63, "PBEsol": 3.93}, "gap_under_pressure_meV_per_GPa": {"r²SCAN": 13.0, "HSE06": 10.9, "PBEsol": 14.0}}, "lowest_form": {"charge": -1, "net_spin_μB": 0, "structure_in_r²SCAN": {"point_group_within_0.1_Å": "1", "in_words": "One H lies between the sites, with 1 Zr at 1.95 Å, 1 Hf at 2.02 Å and 5 O at 2.12 to 2.33 Å. One O has 1 Hf at 2.08 Å, 1 H at 2.12 Å, 1 Zr at 2.13 Å, 1 Hf at 2.26 Å and 1 Zr at 2.49 Å, and lies 0.59 Å from a site of O, which in the perfect crystal has 3 neighbours at a mean 2.11 Å.", "nearest_atoms_Å": ["O -0.29 -0.59 -0.83", "H 0.29 0.59 0.83", "Zr 0.47 0.78 2.76", "Hf -1.67 0.73 0.38", "Hf 0.82 -1.94 0.30", "Zr 0.49 0.73 -2.30", "O -0.67 2.35 1.63", "O -1.35 -0.21 2.21", "O 2.12 1.80 1.57", "O 1.34 -1.01 2.16", "Zr -2.02 -1.83 -2.11"]}, "Bader_charges_and_volumes_in_r²SCAN": "H -0.52 e and 5.4 Å³; O -1.36 e and 11.4 Å³; the perfect host's Hf +2.73 e and 9.8 Å³; the perfect host's O -1.36 e and 12.0 Å³; the perfect host's Zr +2.70 e and 9.9 Å³", "elastic_dipole_eV": {"r²SCAN": [-1.1, 7.1, 7.0, -1.8, -2.7, -0.5], "HSE06": [-1.3, 6.9, 6.6, -1.7, -2.6, -0.7], "PBEsol": [-0.9, 6.5, 7.1, -1.7, -2.7, -0.5]}, "relaxation_volume_Å3": {"r²SCAN": 3.1, "HSE06": 2.8, "PBEsol": 3.2}, "relaxation_volume_with_the_Fermi_level_at_the_conduction_band_Å3": {"r²SCAN": 1.0, "HSE06": 1.1, "PBEsol": 1.0}}, "saddle": {"charge": -1, "net_spin_μB": 0, "structure_in_r²SCAN": {"point_group_within_0.1_Å": "1", "in_words": "One H lies between the sites, with 2 Zr at 1.97 to 2.08 Å, 1 Hf at 2.07 Å and 3 O at 2.07 to 2.17 Å. One O has 2 Hf at 2.03 to 2.07 Å, 1 H at 2.11 Å and 1 Zr at 2.40 Å, and lies 0.94 Å from a site of O, which in the perfect crystal has 3 neighbours at a mean 2.11 Å. The host's other largest moves are O by 0.43 Å.", "nearest_atoms_Å": ["O 0.57 0.12 0.88", "H -0.57 -0.12 -0.88", "Zr 0.80 0.92 -1.86", "Hf 1.26 -1.79 0.84", "Hf -1.36 0.87 0.76", "O -0.81 -0.24 -2.94", "Zr -1.67 -1.66 -1.74", "O -2.32 -0.84 0.19", "Zr 0.83 0.85 3.16"]}, "Bader_charges_and_volumes_in_r²SCAN": "H -0.56 e and 5.8 Å³; O -1.33 e and 11.5 Å³", "elastic_dipole_eV": {"r²SCAN": [-2.4, -2.1, 8.8, -8.6, 0.2, -0.9], "HSE06": [-2.4, -1.9, 8.6, -8.7, 0.2, -1.0], "PBEsol": [-1.6, -1.8, 7.8, -8.1, 0.3, -0.6]}, "relaxation_volume_Å3": {"r²SCAN": 1.2, "HSE06": 1.1, "PBEsol": 1.3}, "relaxation_volume_with_the_Fermi_level_at_the_conduction_band_Å3": {"r²SCAN": -0.9, "HSE06": -0.6, "PBEsol": -1.0}}, "hop": {"largest_moves_between_its_ends": "H by (1.6, -1.6, 0.4) Å and O by (0.1, 0.3, 0.9) Å", "barrier_eV": {"r²SCAN": 0.77, "HSE06": 0.83, "PBEsol": 0.73}, "migration_dipole_eV": {"r²SCAN": [-1.3, -9.3, 1.8, -8.6, 2.9, -0.9], "HSE06": [-1.1, -8.8, 2.0, -8.7, 2.8, -1.0], "PBEsol": [-0.8, -8.4, 0.6, -8.1, 2.9, -0.6]}, "migration_volume_Å3": {"r²SCAN": -1.9, "HSE06": -1.7, "PBEsol": -1.9}, "slopes_of_the_barrier": {"meV_per_%_of_biaxial_strain": {"(0 0 1)": {"r²SCAN": 116, "HSE06": 112, "PBEsol": 95}}, "meV_per_%_of_strain_under_uniaxial_stress": {"[1 0 0]": {"r²SCAN": -13, "HSE06": -11, "PBEsol": -19}}}, "classical_rates_with_an_assumed_prefactor_of_1e13_per_s": {"at_400_°C": {"log10_of_hops_per_s": {"r²SCAN": 7.3, "HSE06": 6.8, "PBEsol": 7.5}, "factor_at_1_GPa_of_pressure": {"r²SCAN": 1.2, "HSE06": 1.2, "PBEsol": 1.2}, "range_of_the_methods_in_decades": 0.8}}}, "agreement_of_the_methods": "Each of the defect's volumes and slopes has 3 methods. Of the 7 that aren't close to zero, they agree on every sign, and their range is a median 14% of the largest size.", "series_in_r²SCAN": {"hydrostatic_pressure": {"volume_change_%": [-1.5, 0.0, 1.5], "pressure_GPa": [3.35, 0.0, -3.07], "lowest_form": {"mean_distance_from_H_to_its_1_nearest_Zr_Å": [1.94, 1.945, 1.952]}, "saddle": {"mean_distance_from_H_to_its_2_nearest_Zr_Å": [2.021, 2.025, 2.027]}, "barrier_eV": [0.723, 0.765, 0.8]}, "biaxial_strain_on_(0 0 1)": {"strain_%": [-2.0, -1.0, 0.0, 1.0, 2.0], "stress_GPa": [-10.07, -4.84, 0.0, 4.34, 8.03], "volume_change_per_unit_strain": 1.4, "lowest_form": {"mean_distance_from_H_to_its_1_nearest_Zr_Å": [1.997, 1.963, 1.945, 1.934, 1.926]}, "saddle": {"mean_distance_from_H_to_its_2_nearest_Zr_Å": [2.0, 2.012, 2.025, 2.034, 2.035]}, "barrier_eV": [0.544, 0.65, 0.765, 0.881, 0.99]}, "uniaxial_stress_along_[1 0 0]": {"strain_%": [-1.0, 0.0, 1.0], "stress_GPa": [-3.23, 0.0, 3.01], "volume_change_per_unit_strain": 0.53, "lowest_form": {"mean_distance_from_H_to_its_1_nearest_Zr_Å": [1.948, 1.945, 1.942]}, "saddle": {"mean_distance_from_H_to_its_2_nearest_Zr_Å": [2.022, 2.025, 2.026]}, "barrier_eV": [0.778, 0.765, 0.753]}}, "run_times": ["r²SCAN relaxation and search for lower states of the perfect supercell, in the DFT code (144 atoms): 185 s on 8 vCPUs (AMD EPYC).", "r²SCAN relaxation and search for lower states, in the DFT code (145 atoms): 338 s on 8 vCPUs (AMD EPYC).", "r²SCAN relaxations and searches for lower states under strain of the perfect supercell, in the DFT code, 3 runs (144 atoms): 378 to 863 s each on 8 vCPUs (AMD EPYC).", "r²SCAN relaxations and searches for lower states under strain, in the DFT code (145 atoms): 2,745 s on 8 vCPUs (AMD EPYC).", "r²SCAN saddle search and search for lower states, in the DFT code (145 atoms): 1,061 s on 8 vCPUs (AMD EPYC).", "r²SCAN saddle searches and searches for lower states under strain, in the DFT code (145 atoms): 2,474 s on 8 vCPUs (AMD EPYC).", "HSE06 relaxation and search for lower states of the perfect supercell, in the DFT code (144 atoms): 38 s on one H100.", "HSE06 relaxation and search for lower states, in the DFT code (145 atoms): 50 s on one H200.", "HSE06 saddle search and search for lower states, in the DFT code (145 atoms): 44 s on one H200.", "PBEsol relaxation and search for lower states of the perfect supercell, in the DFT code (144 atoms): 92 s on 8 vCPUs (AMD EPYC).", "PBEsol relaxation and search for lower states, in the DFT code (145 atoms): 152 s on 8 vCPUs (AMD EPYC).", "PBEsol saddle search and search for lower states, in the DFT code (145 atoms): 208 s on 8 vCPUs (AMD EPYC)."]}